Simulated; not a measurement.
{"material": "amorphous Hf₇₅Si₂₅ oxynitride with 45% N", "family": "amorphous high-κ oxides", "design": {"base": "Hf", "second": "Si", "second_percent": 25, "third": null, "third_percent": 0, "fourth": null, "fourth_percent": 0, "nitrogen": 45}, "nominal_atomic_percent": {"Hf": 28.49, "N": 27.91, "O": 34.11, "Si": 9.5}, "method": "One cell of this glass, which learned potentials quenched from the melt and DFT then relaxed. One cell's values scatter about the glass's. Springs kept the hot anions from pairing. So fast a quench leaves more disorder than a real glass has, and the composition may really crystallise or unmix. VASP then calculated the cells in r²SCAN+rVV10 at one k-point, without spin. A cell counts as relaxed if no force is over 0.15 eV/Å. A learned potential proposes how the ions follow a strain or a field, and directions in which it slides are pinned. That can leave one cell's modulus a fifth too high. The moduli are Voigt's averages, an upper bound. Neighbours are counted within 1.32 times the cation's usual distance to its three nearest anions, and their means are over the cations. The mean bond length averages each kind of bond's median. The formation energy is from the elements' crystals and molecules, whose runs had their own cutoff and k-meshes, with no correction. The electrons' responses are plain r²SCAN's. The spectrum is of independent electrons on a finer mesh, with the empty bands raised by HSE06's shift. Tauc's line is fitted where α is 30,000 to 200,000 per cm, and no gap is given where it ends well below the cells' lowest transitions. The index is at 633 nm, from ε∞ in a finite field, with that spectrum's dispersion.", "check_against_measurements": {"summary": "Against measurements on dense films and bulk glasses of oxides and oxynitrides, this method's mean error, and its root-mean-square error in a change, were: density 1% low and 5% (45 cases); Young's modulus 18% low and 21% (29 cases); index 1% high and 3% (34 cases); dielectric constant κ 3% low and 37% (76 cases); Tauc gap 13% low and 23% (31 cases, and 1 with no value). Over amorphous materials of all sorts, they were 1% high and 2% for 50 bond lengths, and 1% high and 13% for 53 coordination numbers. No formation energy or thermal conductivity was compared.", "properties": {"density": {"bar": "met", "least_change_taken_as_resolved": "12%"}, "Young's modulus": {"bar": "missed, with an error in a change of 21% (23% among films), against a bar of 11% and 64% for predicting no change", "least_change_taken_as_resolved": "26%"}, "refractive index": {"bar": "missed, with an error in a change of 4.1% among films, against a bar of 3.5% and 19% for predicting no change", "least_change_taken_as_resolved": "7%"}, "dielectric constant κ": {"bar": "missed, with an error in a change of 37% (45% among films), against a bar of 15% and 90% for predicting no change", "least_change_taken_as_resolved": "57%"}, "Tauc gap": {"bar": "missed, with an error in a change of 23%, against a bar of 9% and 39% for predicting no change", "least_change_taken_as_resolved": "26%"}, "mean bond length": {"bar": "missed, with an error in a change of 2.7% among films, against a bar of 2% and 22% for predicting no change", "least_change_taken_as_resolved": "4%"}, "mean coordination number": {"bar": "missed, with an error in a change of 13% (15% among films), against a bar of 10% and 69% for predicting no change", "least_change_taken_as_resolved": "17%"}}}, "atoms_in_the_cell": {"Hf": 28, "N": 28, "O": 34, "Si": 10}, "density_g_per_cm3": 8.384, "youngs_modulus_gpa": 157.428, "mean_coordination": 5.474, "mean_bond_length_angstrom": 2.055, "formation_energy_ev_per_atom": -2.599, "static_dielectric_constant": 19.526, "refractive_index": 2.279, "tauc_gap_ev": 3.691, "bulk_modulus_gpa": 130.193, "shear_modulus_gpa": 60.621, "electronic_dielectric_constant": 4.944, "hse06_gap_between_levels_at_gamma_ev": 3.663, "failures": [], "structure_from_the_learned_potential": {"cubic_cell_side_angstrom": 10.744, "positions_angstrom": {"Hf": [[5.211, 9.723, 9.902], [2.202, 10.314, 0.677], [4.315, 2.29, 0.775], [9.73, 10.471, 2.961], [6.981, 0.574, 1.681], [4.229, 9.17, 6.402], [9.129, 9.603, 10.181], [2.59, 1.777, 8.196], [8.181, 5.439, 10.229], [1.099, 0.439, 5.148], [5.074, 7.897, 2.812], [6.829, 7.595, 7.764], [4.043, 0.683, 3.888], [1.636, 2.785, 2.515], [8.909, 7.215, 2.385], [9.674, 8.408, 6.485], [5.402, 5.029, 8.604], [1.514, 9.479, 8.35], [3.289, 7.25, 0.227], [2.248, 8.7, 3.408], [6.961, 3.944, 2.007], [9.423, 3.131, 4.658], [5.676, 1.581, 6.695], [7.268, 1.671, 9.497], [9.58, 1.127, 7.091], [2.255, 3.598, 5.755], [2.06, 4.321, 9.976], [10.507, 4.912, 7.291]], "N": [[9.419, 0.892, 9.317], [5.464, 9.031, 8.029], [0.075, 10.028, 6.827], [4.421, 7.688, 4.846], [1.489, 0.542, 9.544], [9.819, 1.119, 4.828], [2.36, 1.946, 4.332], [8.798, 1.441, 1.935], [5.435, 6.254, 7.043], [0.184, 8.513, 9.597], [2.79, 3.872, 1.19], [0.958, 10.28, 3.2], [3.709, 6.535, 2.146], [0.26, 6.895, 6.874], [0.269, 4.517, 5.223], [6.452, 2.398, 0.547], [2.266, 4.603, 3.581], [7.107, 10.431, 10.535], [7.431, 3.817, 9.003], [9.405, 8.628, 4.212], [9.237, 3.2, 6.805], [2.931, 5.581, 6.174], [6.61, 6.403, 9.449], [7.536, 3.75, 3.96], [6.394, 3.613, 6.594], [0.343, 2.602, 0.389], [3.995, 9.587, 2.781], [1.439, 3.918, 8.077]], "O": [[8.74, 3.909, 0.835], [9.501, 6.907, 0.433], [7.434, 5.86, 1.535], [8.598, 8.613, 8.331], [5.14, 5.044, 4.629], [10.707, 10.664, 0.689], [10.417, 3.32, 2.801], [8.383, 5.615, 7.101], [3.728, 5.612, 9.722], [7.383, 10.296, 3.553], [5.231, 1.244, 2.395], [3.786, 2.637, 6.809], [7.493, 8.578, 5.925], [1.084, 1.819, 6.728], [5.156, 10.742, 5.5], [5.285, 2.348, 4.695], [5.086, 8.229, 0.564], [1.39, 6.221, 10.583], [3.112, 10.67, 7.535], [4.967, 4.064, 2.254], [3.027, 8.977, 9.857], [1.908, 8.422, 1.372], [10.479, 6.096, 2.965], [7.604, 1.016, 7.22], [3.551, 2.904, 9.648], [1.478, 7.075, 4.583], [8.901, 9.097, 1.53], [4.059, 0.38, 10.744], [2.553, 8.108, 7.085], [7.079, 7.726, 3.375], [2.715, 9.934, 5.057], [2.701, 1.257, 1.765], [5.494, 1.27, 8.684], [10.026, 5.689, 9.236]], "Si": [[4.481, 6.163, 5.652], [7.732, 8.906, 4.351], [0.005, 6.941, 10.093], [1.839, 6.871, 6.273], [6.102, 3.746, 4.908], [3.507, 4.889, 2.381], [0.877, 5.573, 3.992], [7.841, 4.064, 7.34], [9.718, 2.755, 1.393], [0.085, 1.146, 10.277]]}}, "structure_relaxed_by_dft": {"cubic_cell_side_angstrom": 10.717, "positions_angstrom": {"Hf": [[5.18, 9.776, 9.835], [2.231, 10.288, 0.79], [4.315, 2.317, 0.766], [9.764, 10.432, 2.937], [6.961, 0.551, 1.691], [4.235, 9.127, 6.362], [9.103, 9.549, 10.175], [2.595, 1.749, 8.209], [8.128, 5.416, 10.184], [1.123, 0.426, 5.148], [5.135, 7.925, 2.675], [6.81, 7.596, 7.772], [4.029, 0.705, 3.857], [1.626, 2.794, 2.523], [8.87, 7.186, 2.374], [9.65, 8.356, 6.474], [5.323, 5.021, 8.483], [1.526, 9.438, 8.356], [3.284, 7.238, 0.19], [2.333, 8.612, 3.412], [6.942, 3.916, 2.001], [9.394, 3.093, 4.643], [5.649, 1.553, 6.686], [7.26, 1.652, 9.466], [9.585, 1.106, 7.105], [2.254, 3.586, 5.775], [2.038, 4.314, 9.958], [10.467, 4.881, 7.287]], "N": [[9.411, 0.873, 9.297], [5.473, 9.06, 7.99], [0.072, 9.975, 6.816], [4.34, 7.698, 4.733], [1.502, 0.523, 9.551], [9.814, 1.083, 4.8], [2.343, 1.962, 4.351], [8.772, 1.441, 1.941], [5.41, 6.33, 6.956], [0.202, 8.478, 9.588], [2.791, 3.887, 1.19], [1.014, 10.233, 3.158], [3.735, 6.549, 2.117], [0.265, 6.866, 6.879], [0.262, 4.502, 5.222], [6.442, 2.392, 0.544], [2.262, 4.611, 3.576], [7.101, 10.405, 10.502], [7.412, 3.788, 8.979], [9.381, 8.614, 4.192], [9.199, 3.179, 6.774], [2.946, 5.565, 6.184], [6.518, 6.35, 9.404], [7.509, 3.732, 3.971], [6.326, 3.642, 6.6], [0.36, 2.585, 0.409], [3.99, 9.6, 2.671], [1.435, 3.892, 8.04]], "O": [[8.719, 3.905, 0.814], [9.442, 6.91, 0.417], [7.385, 5.846, 1.507], [8.586, 8.568, 8.34], [5.099, 5.039, 4.582], [10.679, 10.616, 0.717], [10.377, 3.338, 2.797], [8.356, 5.604, 7.125], [3.678, 5.621, 9.633], [7.258, 10.215, 3.538], [5.247, 1.286, 2.402], [3.776, 2.62, 6.817], [7.477, 8.544, 5.929], [1.057, 1.785, 6.747], [5.143, 10.717, 5.474], [5.254, 2.349, 4.701], [5.099, 8.236, 0.537], [1.384, 6.197, 10.596], [3.117, 10.633, 7.505], [4.967, 4.077, 2.233], [3.038, 8.966, 9.837], [1.915, 8.372, 1.373], [10.454, 6.097, 2.954], [7.585, 1.048, 7.227], [3.55, 2.936, 9.613], [1.475, 7.044, 4.599], [8.831, 9.076, 1.532], [4.024, 0.426, 0.006], [2.557, 8.098, 7.063], [7.068, 7.641, 3.409], [2.738, 9.91, 5.015], [2.745, 1.29, 1.828], [5.459, 1.227, 8.68], [10.017, 5.639, 9.237]], "Si": [[4.453, 6.192, 5.573], [7.704, 8.864, 4.351], [0.002, 6.91, 10.083], [1.842, 6.839, 6.289], [6.067, 3.753, 4.905], [3.506, 4.908, 2.377], [0.868, 5.55, 3.991], [7.806, 4.041, 7.323], [9.691, 2.754, 1.389], [0.096, 1.121, 10.274]]}}, "run_times": ["melt and quench on the learned potential PET-MAD-S 1.6 (with VASP's single points, to correct its pressure), 6 runs (100 atoms): 5,000 to 8,466 s each on 4 vCPUs (AMD EPYC).", "r²SCAN+rVV10 relaxation in VASP, 6 runs (100 atoms): 423 to 868 s each on 16 vCPUs (AMD EPYC, Intel Xeon).", "r²SCAN response to a field in VASP, 4 runs (100 atoms): 1,848 to 2,936 s each on 16 vCPUs (AMD EPYC, Intel Xeon).", "r²SCAN+rVV10 force constants in VASP, 4 runs (100 atoms): 443 to 1,547 s each on 16 vCPUs (AMD EPYC, Intel Xeon).", "r²SCAN+rVV10 elastic constants in VASP, 6 runs (100 atoms): 884 to 1,363 s each on 16 vCPUs (AMD EPYC, Intel Xeon).", "HSE06 levels in VASP, 4 runs (100 atoms): 170 to 326 s each on 16 vCPUs (AMD EPYC).", "r²SCAN optical spectrum in VASP, 4 runs (100 atoms): 484 to 953 s each on 16 vCPUs (AMD EPYC).", "r²SCAN response to a field in VASP (again, by damped steps, as the Born charges had missed their sum rule) (100 atoms): 4,369 s on 16 vCPUs (AMD EPYC)."]}